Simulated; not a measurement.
{"formula": "AuSn4", "space_group": "Ccce", "property": "relaxed structure and ground state", "method": {"name": "rev-vdW-DF2", "program": "VASP 6.6.1", "in_general": "The crystal is relaxed with density functional theory in VASP, a plane-wave PAW code, using rev-vdW-DF2, a nonlocal van der Waals functional, with spin. DFT starts from a learned potential's guess (PET-MAD or PET-OMat) where that lies near the starting structure, and from the starting structure too where the guess goes far. A few collinear magnetic orders are tried wherever a moment survives, and the relaxation keeps the starting symmetry unless such an order lowers it. All this is at 0 K, for perfectly ordered crystals, without zero-point energy, spin–orbit coupling or a Hubbard U. VASP gives the energies, forces and stresses, and our own optimiser moves the atoms and the cell, with the stress corrected for the finite cutoff."}, "structure": {"origin_choice": 2, "cell": {"a": 6.616, "b": 11.847, "c": 6.591}, "sites": [["Au", "4a", 0, 0.25, 0.25], ["Sn", "16i", 0.1628, 0.1198, 0.5836]], "relaxed_in": "rev-vdW-DF2", "starting_structure": "a calculated one from the Materials Project", "before_relaxation": {"space_group": "Ccce", "origin_choice": 2, "cell": {"a": 6.494, "b": 11.966, "c": 6.567}, "sites": [["Au", "4a", 0, 0.25, 0.25], ["Sn", "16i", 0.1645, 0.119, 0.5827]]}}, "values": {"volume_Å3_per_atom": 25.83, "density_g_per_cm3": 8.64, "formation_energy_eV_per_atom": -0.097, "band_gap_eV": 0.0, "magnetic_order": "none"}, "measured": ["Measured at an unlisted temperature, in space group Aea2: a = 6.512 Å, b = 6.516 Å and c = 11.707 Å (Journal of the Less Common Metals, 1984; COD 1510307). The relaxed volume is 4.0% larger. The relaxed crystal is more symmetric than the measured one: its cell's shape differs by strains of up to 0.2%, and its atoms are displaced by up to 0.09 Å."], "notes_on_the_results": {"notes": ["Relaxed AuSn₄: space group Ccce, 10 atoms in the primitive cell, 25.83 Å³ per atom, 8.64 g/cm³", "Neighbours: Au has 8 Sn (4 at 2.89 and 4 at 2.93 Å) [square antiprism]. Sn has 2 Au at 2.89 and 2.93 Å and 7 Sn (2 at 3.06 to 3.07 and 5 at 3.47 to 3.49 Å).", "Formation energy: −0.097 eV per atom, from fcc Au (space group Fm-3m) and grey Sn (space group Fd-3m).", "Magnetism: no moments survive from a start with parallel spins.", "Band gap (rev-vdW-DF2): none, so it is a metal. The density of states at the Fermi level, averaged over about 0.1 eV, is 0.46 per eV per atom."]}, "run_times": {"this_calculation": ["The learned potential PET-MAD, first guess at the structure, which DFT may not use (10 atoms): 12 s on 4 vCPUs (AMD EPYC).", "VASP, rev-vdW-DF2 single point, 2 runs (10 atoms): 81 s (3×3×3 k-mesh, spin-polarised, light settings) and 3.2 min (200 k-points) on 16 vCPUs (AMD EPYC).", "The learned potential PET-OMat, finite-difference Hessian to precondition DFT's relaxation, 2 runs (10 atoms): 9 to 13 s each on 4 vCPUs (AMD EPYC).", "VASP, rev-vdW-DF2 relaxation, 2 runs (10 atoms): 5.9 min (200 k-points, 4 steps) and 8.2 min (96 k-points, 5 steps) on 16 vCPUs.", "VASP, rev-vdW-DF2 single point with band energies (10 atoms, 180 k-points, bands at 100 k-points): 4.8 min on 16 vCPUs (AMD EPYC).", "Together these used 6.3 vCPU-hours."]}}